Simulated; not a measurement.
{"formula": "ScCoGe", "space_group": "Pnma", "property": "electric field gradients and quadrupole couplings", "method": {"name": "r²SCAN", "program": "dft", "known_error": "In our tests on 74 crystals, none a known magnet or with a U, 83 quadrupole couplings lay typically 10% from the measured ones, but small ones can be far off, and in four salts with nearly degenerate d orbitals Fe's Mössbauer splittings were mostly 1.6 to 3 times too large."}, "notes": ["The gradients are for atoms at rest. Vzz is the tensor's principal value of largest size. A coupling is the size of eQVzz/h, for the isotope's tabulated quadrupole moment Q (Stone, IAEA, INDC(NDS)-0833, 2021).", "The gradients are those of the magnetic state, whose order, uneven filling of the orbitals or slight distortion can give a site a gradient or an asymmetry that the structure's symmetry forbids. Where it makes a site's atoms differ, the largest is given. An NQR line leaves out the hyperfine field of that order, which would split it.", "The remaining notes are on the crystal's structure and ground state.", "r²SCAN can give a metal moments that are too large, or that the real one lacks, and can choose the wrong order."], "caution": "Some of these results are doubtful; see the notes after them.", "structure": {"cell": {"a": 6.534, "b": 4.069, "c": 6.952}, "sites": [["Sc", "4c", 0.0096, 0.25, 0.2036], ["Co", "4c", 0.3468, 0.25, 0.9401], ["Ge", "4c", 0.2134, 0.25, 0.608]], "relaxed_in": "r²SCAN", "starting_structure": "a calculated one from the Materials Project"}, "values": {"sites": {"Sc": {"Vzz_1e21_V_per_m2": -2.1, "asymmetry": 0.51, "Vzz_axis": "at 15° to its shortest bond (to Co)", "isotope": "45Sc", "quadrupole_coupling_size_MHz": 11.2, "highest_NQR_line_MHz": 2.33}, "Co": {"Vzz_1e21_V_per_m2": -5.37, "asymmetry": 0.69, "isotope": "59Co", "quadrupole_coupling_size_MHz": 54.6, "highest_NQR_line_MHz": 11.1}, "Ge": {"Vzz_1e21_V_per_m2": 4.69, "asymmetry": 0.87, "isotope": "73Ge", "quadrupole_coupling_size_MHz": 22.2, "highest_NQR_line_MHz": 3.47}}}, "ground_state": {"method": "r²SCAN", "program": "dft", "energy_above_hull_meV_per_atom": 0, "magnetic_order": "antiferromagnetic"}, "notes_on_the_results": {"notes": ["At Co and Ge, a coarser mesh of k-points may change the gradient by up to a quarter, or by 0.04 × 10²¹ V/m² where it is small.", "Where the asymmetry is near 1, Vzz's sign and axis say little.", "The remaining notes are on the crystal's structure and ground state.", "Learned potentials relaxed some other structures of this formula and put them higher, and DFT didn't calculate them, so one may still be lower.", "In its magnetic order, a distortion strains the crystal by up to 0.4% and shifts atoms by up to 0.01 Å, which is averaged out in the structure that is given."]}, "run_times": {"this_property": ["r²SCAN single point with electric field gradients, 2 runs (24 atoms, spin-polarised): 3.8 min (240 k-points) and 5.8 min (480 k-points) on 16 vCPUs (AMD EPYC)."]}}